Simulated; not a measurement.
{"formula": "Ag2CrF6", "space_group": "P4_2/mnm", "property": "relaxed structure and formation energy", "method": {"name": "r²SCAN+U (U = 1 eV on Cr)", "program": "dft", "known_error": "On oxides and halides with a U in our tests, it missed measured formation enthalpies by 0.03 eV per atom and volumes by 1% on average. Its competing phases and elements may have used any of our builds. Put on one zero, their energies agreed within 0.13 meV per atom in nine of ten, but about one magnetic run in fifty ended in another state."}, "notes": ["A learned potential took the relaxation's first steps, and DFT finished it. No distortion of lower symmetry was looked for, except any that an order of spins or orbitals brings, so the crystal may be unstable against one.", "The hull is built from a list of measured and predicted phases of these elements, in the same method. Most of those were relaxed by a learned potential and then loosely by DFT, which in a few left the potential's cell as it was.", "The energies of the metals with a U, and of O₂, F₂ and Cl₂, each have a shift that is fitted to measured formation enthalpies.", "In our tests on fluorides of Cr and Co, the method favoured the metal's higher valence by about 0.2 eV per metal atom, which bears on the energy above the hull.", "The states at the Fermi level are averaged over about 0.1 eV.", "A label such as F1 counts that element's sites, in the structure's order.", "The formation energy is relative to fcc Ag, Cr's fitted energy and F₂'s fitted energy.", "Our list of phases has no other structure of this formula, so none was compared.", "r²SCAN+U can choose the wrong magnetic order, or give one to a crystal that really has none."], "caution": "Some of these results are doubtful; see the notes after them.", "values": {"formation_energy_eV_per_atom": -2.061, "energy_above_hull_meV_per_atom": 17, "band_gap_eV": 0.0, "states_at_fermi_level_per_eV_per_atom": 0.53, "unenhanced_sommerfeld_coefficient_mJ_per_K2_per_mol_of_atoms": 1.24, "density_g_per_cm3": 5.01, "volume_Å3_per_atom": 14.06, "magnetic_order": "ferrimagnetic", "kind_of_order_is_decided_in_this_method": true, "net_moment_μB_per_formula_unit": 2.0, "dimensions_of_bonding": 3, "is_polar": false, "nearest_neighbours_Å": {"Cr–F": 1.88, "Ag–F": 2.25}, "neighbours": {"Ag": "6 F (2 at 2.25, 2 at 2.33 and 2 at 2.41 Å) [AgF₆ octahedron, angles 64 to 103°]", "Cr": "6 F (2 at 1.88 and 4 at 1.91 Å) [CrF₆ octahedron, angles 84 to 96°]", "F1": "1 Cr at 1.88 Å and 2 Ag at 2.33 Å", "F2": "1 Cr at 1.91 Å and 2 Ag at 2.25 and 2.41 Å"}, "shortest_distances_of_other_pairs_Å": {"Ag–Ag": 3.3, "Ag–Cr": 3.46}, "lowest_mixture_of_other_formulas": [{"formula": "Ag2CrF5", "space_group": "C2/c", "share_of_atoms": 0.444, "formation_energy_eV_per_atom": -2.145, "structure_is_from": "Alexandria"}, {"formula": "AgF2", "space_group": "Pbca", "share_of_atoms": 0.333, "formation_energy_eV_per_atom": -1.342, "structure_is_from": "the Materials Project"}, {"formula": "CrF3", "space_group": "R-3c", "share_of_atoms": 0.222, "formation_energy_eV_per_atom": -3.044, "structure_is_from": "the Materials Project"}], "energy_above_that_mixture_meV_per_atom": 17}, "structure": {"cell": {"a": 4.976, "c": 10.218}, "sites": [["Ag", "4e", 0, 0, 0.3383], ["Cr", "2a", 0, 0, 0], ["F", "4f", 0.2669, 0.2669, 0], ["F", "8j", 0.3185, 0.3185, 0.3612]], "relaxed_in": "r²SCAN+U (U = 1 eV on Cr)", "before_relaxation": {"source": "a calculated one from the Open Quantum Materials Database", "space_group": "P4_2/mnm", "cell": {"a": 4.924, "c": 10.177}, "sites": [["Ag", "4e", 0, 0, 0.3359], ["Cr", "2a", 0, 0, 0], ["F", "4f", 0.2651, 0.2651, 0], ["F", "8j", 0.3193, 0.3193, 0.3636]]}}, "notes_on_the_results": {"notes": ["Through its 6 F, Ag shares edges with 1 Ag and 1 Cr, and corners with 4 Ag (Ag–F–Ag 116°) and 4 Cr. Through its 6 F, Cr shares edges with 2 Ag, and corners with 8 Ag.", "The relaxed crystal is itself among the listed phases, one from OQMD.", "Occupations of the d shells' natural orbitals, out of 1 for each spin, with U = 1 eV on Cr: Cr, majority 0.97, 0.92, 0.88, 0.27, 0.26 and minority 0.22, 0.21, 0.10 × 2, 0.09.", "The electrons with a U may settle in several states, and this is the lowest that a search found in this cell.", "The crystal comes out as a metal with its U, which suits insulators: a U favours moments, and an order of charges or orbitals that would open a gap can be missed."]}, "run_times": {"relaxation_and_ground_state": ["The learned potential PET-OMat, first guess at the structure, which DFT may not use (18 atoms): 11 s on 4 vCPUs (AMD EPYC).", "r²SCAN+U single point, 15 runs (18 atoms): from 7 s (18 k-points, spin-polarised, light settings) to 1.8 min (100 k-points, spin-polarised, light settings) on 4 vCPUs (AMD EPYC), summing to 6.3 min.", "r²SCAN+U single point, 14 runs (spin-polarised): from 13 s (36 atoms, 24 k-points) to 2.4 min (72 atoms, 128 k-points) on 16 vCPUs, summing to 11 min.", "r²SCAN+U search for the lowest filling of the orbitals, 3 runs (spin-polarised, light settings): from 12 s (18 atoms, 8 k-points) to 75 s (36 atoms, 9 k-points) on 4 vCPUs, summing to 1.7 min.", "r²SCAN+U relaxation, 5 runs (spin-polarised): from 17 s (18 atoms, 144 k-points, 6 steps) to 3.4 min (72 atoms, 128 k-points, 5 steps) on 16 vCPUs (AMD EPYC), summing to 8.1 min.", "r²SCAN+U single point with band energies, 2 runs (18 atoms, 512 k-points, spin-polarised): 23 s (bands at 10 k-points) and 54 s (bands at 101 k-points) on 16 vCPUs.", "Together these used 6.0 vCPU-hours."]}}